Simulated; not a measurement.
{"material": "LaGaO₃/BiAlO₃ on BiAlO₃(001)", "family": "junctions of perovskite oxides", "design": {"substrate": "BiAlO3", "face": "001", "first": "LaGaO3", "second": "BiAlO3"}, "junction": "LaGaO₃/BiAlO₃ on BiAlO₃(001)", "structure": "perovskite", "substrate": "BiAlO₃", "face": "(001)", "method": {"program": "dft", "version": "0.2.0 for most permittivities and relaxations of superlattices", "settings": "PAW at 520 eV. Each layer is relaxed in r²SCAN as a strained bulk crystal. Its band edges are those of a dielectric-dependent hybrid, which is PBE0 with its share of exact exchange set once to the inverse of the layer's electronic permittivity in r²SCAN. r²SCAN adds the shifts from a finer k-mesh and from spin–orbit coupling. The potentials at the atoms of an r²SCAN superlattice line up the two layers, whose middles are held while the interfaces relax, and the barriers are the mean of its two interfaces'."}, "check_against_measurements": {"summary": "The barrier for holes was compared with five measured junctions (Schafranek et al., 2011; Treske et al., 2015; Baniecki et al., 2017; Kim et al., 2019; Hoffmann et al., 2026), which are too few for a verdict. Two of the five are photoemission values that their authors think 0.3 and 0.4 eV too small, and two more junctions were left out since laboratories disagree. Its mean error was 0.58 eV in a value, more than the measured values' mean size of 0.34 eV, and 0.43 eV in a change between two junctions, which beats predicting no change (0.73 eV) only through one of the five. Two barriers calculated as 1.1 eV were measured as 0.16 and 0.30 eV, and one calculated as −0.54 eV as 0.15 eV. HSE06, which hadn't been chosen beforehand, did better on the same five, with 0.37 eV in a value and 0.16 eV in a change. The barrier for electrons did worse than predicting no change, with a mean error of 1.2 eV on six junctions, whose values were derived from valence offsets and gaps, or from tunnelling fits that their authors call underestimates (Kim et al., 2017 and 2019; Cho et al., 2021). Alloys and the gaps are unchecked.", "properties": {"barrier for holes": {"bar": "missed, with too few cases, an error in a change of 0.43 eV, against a bar of 0.35 and 0.73 for predicting no change, and an error in a value of 0.58 eV, against a bar of 0.17", "least_change_taken_as_resolved": "0.75 eV"}}, "failed": {"barrier for electrons": "an error in a change of 0.83 eV, against a bar of 0.13 and 0.27 for predicting no change"}}, "warnings": "An alloy is one small ordered cell, the interfaces are undoped, and the atoms don't vibrate. Whether a layer could be grown, or would relax its strain, separate or take another structure, is untested. Each bulk layer keeps a centre of inversion, so a ferroelectric is calculated unpolarised. The superlattice's free planes can polarise. In five junctions with a titanate, barring their moves in the plane changed the r²SCAN line-up by up to 0.05 eV. Relaxed in the DFT code's r²SCAN, eleven alloys' lattice constants lay from 0.1% below to 0.8% above the interpolated ones, so an alloy's strains can be out by that much. Two B cations in equal amounts are in rock-salt order, whose gap may be far from a random alloy's. The layers share an AO plane at one interface and a BO₂ plane at the other, and the barriers are the mean of the two. Those planes leave no charge even where the cations' valences differ, so any electron gas is left out.", "definitions": "The barrier for electrons is the second layer's conduction edge less the first's, and that for holes is the first's valence edge less the second's. Of the four methods, the last is the result, and the only one that the check against measurements speaks of. The substrate only sets the lattice in the plane. Strain is positive under tension, against a lattice that in an alloy is interpolated linearly between calculated ones.", "barriers_from_the_first_layer_into_the_second_eV": {"r²SCAN": {"electrons": -0.36, "holes": -0.704}, "HSE06": {"electrons": -0.502, "holes": -0.886}, "dielectric-dependent hybrid": {"electrons": -0.612, "holes": -1.112}, "that hybrid with spin–orbit coupling": {"electrons": -1.199, "holes": -1.071}}, "calculated_alignment": "straddling (type I)", "layers": [{"material": "LaGaO₃", "is_an_ordered_model_of_an_alloy": false, "strains_along_the_cell_vectors_in_the_plane_percent": [-2.89, -2.89], "principal_strains_in_the_plane_percent": [-2.89, -2.89], "strain_along_the_growth_percent": 2.7, "mean_bonds_A": {"Ga–O": 1.956}, "mean_B_O_B_angles_degrees": {"in the plane": 156.8, "across the plane": 171.0}, "electronic_permittivity_r2scan": 4.66, "share_of_exact_exchange": 0.214, "orbitals_of_the_edges_r2scan": {"valence": {"O 2p": 0.944, "Ga 3d": 0.006, "La 5p": 0.019, "La 5d": 0.018, "La 4f": 0.014}, "conduction": {"O 2s": 0.043, "O 2p": 0.045, "La 5d": 0.877, "La 4f": 0.035}}, "gap_eV": {"r²SCAN": 3.896, "HSE06": 4.815, "dielectric-dependent hybrid": 5.242, "that hybrid with spin–orbit coupling": 5.243}, "structure_before_relaxing_A": {"symbols": ["O", "O", "O", "O", "O", "O", "O", "O", "O", "O", "O", "O", "Ga", "Ga", "Ga", "Ga", "La", "La", "La", "La"], "cell": [[5.35, 0.0, 0.0], [0.0, 5.35, 0.0], [0.0, 0.0, 7.928095]], "positions": [[1.20375, 1.47125, -0.198225], [3.87875, 1.20375, 0.198225], [1.47125, 4.14625, -0.198225], [4.14625, 3.87875, 0.198225], [0.267469, 0.0, 1.982024], [2.407531, 2.675, 1.982024], [1.47125, 1.20375, 4.162273], [4.14625, 1.47125, 3.765822], [1.20375, 3.87875, 4.162273], [3.87875, 4.14625, 3.765822], [-0.267469, 0.0, 5.946071], [2.942469, 2.675, 5.946071], [0.0, 0.0, 0.0], [2.675, 2.675, 0.0], [0.0, 0.0, 3.964048], [2.675, 2.675, 3.964048], [2.675, 0.0, 1.982024], [0.0, 2.675, 1.982024], [2.675, 0.0, 5.946071], [0.0, 2.675, 5.946071]]}, "structure_after_relaxing_A": {"symbols": ["O", "O", "O", "O", "O", "O", "O", "O", "O", "O", "O", "O", "Ga", "Ga", "Ga", "Ga", "La", "La", "La", "La"], "cell": [[5.35, 0.0, 0.0], [0.0, 5.35, 0.0], [0.0, -0.07317, 8.000499]], "positions": [[1.074993, 1.527873, 7.889939], [3.749993, 1.073957, 0.11056], [1.600007, 4.202873, 7.889939], [4.275007, 3.748957, 0.11056], [0.15751, -0.018292, 2.000125], [2.51749, 2.656708, 2.000125], [1.600007, 1.037372, 4.110809], [4.275007, 1.564458, 3.88969], [1.074993, 3.712372, 4.110809], [3.749993, 4.239458, 3.88969], [5.19249, -0.054877, 6.000374], [2.83251, 2.620123, 6.000374], [0.0, 0.0, 0.0], [2.675, 2.675, 0.0], [0.0, -0.036585, 4.000249], [2.675, 2.638415, 4.000249], [2.669589, -0.018292, 2.000125], [0.005411, 2.656708, 2.000125], [2.680411, -0.054877, 6.000374], [-0.005411, 2.620123, 6.000374]]}}, {"material": "BiAlO₃", "is_an_ordered_model_of_an_alloy": false, "strains_along_the_cell_vectors_in_the_plane_percent": [0.0, 0.0], "principal_strains_in_the_plane_percent": [0.0, 0.0], "strain_along_the_growth_percent": -0.19, "mean_bonds_A": {"Al–O": 1.921}, "mean_B_O_B_angles_degrees": {"in the plane": 159.6, "across the plane": 159.1}, "electronic_permittivity_r2scan": 6.09, "share_of_exact_exchange": 0.164, "orbitals_of_the_edges_r2scan": {"valence": {"O 2s": 0.009, "O 2p": 0.839, "Bi 6s": 0.131, "Bi 6p": 0.014}, "conduction": {"O 2s": 0.128, "O 2p": 0.141, "Al 3s": 0.007, "Bi 6p": 0.723}}, "gap_eV": {"r²SCAN": 2.832, "HSE06": 3.427, "dielectric-dependent hybrid": 3.518, "that hybrid with spin–orbit coupling": 2.973}, "structure_before_relaxing_A": {"symbols": ["O", "O", "O", "O", "O", "O", "O", "O", "O", "O", "O", "O", "Al", "Al", "Al", "Al", "Bi", "Bi", "Bi", "Bi"], "cell": [[5.35, 0.0, 0.0], [0.0, 5.35, 0.0], [0.0, 0.0, 7.565]], "positions": [[1.20375, 1.47125, -0.189151], [3.87875, 1.20375, 0.189151], [1.47125, 4.14625, -0.189151], [4.14625, 3.87875, 0.189151], [0.267463, 0.0, 1.89125], [2.407537, 2.675, 1.89125], [1.20375, 1.47125, 3.971651], [3.87875, 1.20375, 3.593349], [1.47125, 4.14625, 3.971651], [4.14625, 3.87875, 3.593349], [-0.267463, 0.0, 5.67375], [2.942463, 2.675, 5.67375], [0.0, 0.0, 0.0], [2.675, 2.675, 0.0], [0.0, 0.0, 3.7825], [2.675, 2.675, 3.7825], [2.675, 0.0, 1.89125], [0.0, 2.675, 1.89125], [2.675, 0.0, 5.67375], [0.0, 2.675, 5.67375]]}, "structure_after_relaxing_A": {"symbols": ["O", "O", "O", "O", "O", "O", "O", "O", "O", "O", "O", "O", "Al", "Al", "Al", "Al", "Bi", "Bi", "Bi", "Bi"], "cell": [[5.35, 0.0, 0.0], [0.0, 5.35, 0.0], [0.0, 0.0, 7.550811]], "positions": [[1.175559, 1.497619, 7.298519], [3.850559, 1.177381, 0.252291], [1.499441, 4.172619, 7.298519], [4.174441, 3.852381, 0.252291], [0.338958, 0.077203, 1.887703], [2.336042, 2.752203, 1.887703], [1.175559, 1.497619, 4.027697], [3.850559, 1.177381, 3.523114], [1.499441, 4.172619, 4.027697], [4.174441, 3.852381, 3.523114], [5.011042, -0.077203, 5.663108], [3.013958, 2.597797, 5.663108], [0.0, 0.0, 0.0], [2.675, 2.675, 0.0], [0.0, 0.0, 3.775405], [2.675, 2.675, 3.775405], [2.707446, -0.194216, 1.887703], [-0.032446, 2.480784, 1.887703], [2.642554, 0.194216, 5.663108], [0.032446, 2.869216, 5.663108]]}}], "superlattice": {"thicknesses_A": {"BiAlO₃": 20.8, "LaGaO₃": 26.0}, "atoms_held": [1, 3, 6, 8, 11, 14, 17, 20, 23, 26, 29, 31, 34, 36, 39, 42, 45, 48, 51, 53, 56, 59, 63, 66, 70, 73, 76, 79, 82, 85, 89, 92, 95, 98, 102, 105, 108, 111, 115, 118], "structure_before_relaxing_A": {"symbols": ["O", "O", "O", "O", "O", "O", "O", "O", "O", "O", "O", "O", "O", "O", "O", "O", "O", "O", "O", "O", "O", "O", "O", "O", "O", "O", "O", "O", "O", "O", "O", "O", "O", "Al", "Al", "Al", "Al", "Al", "Al", "Al", "Al", "Al", "Al", "Al", "Bi", "Bi", "Bi", "Bi", "Bi", "Bi", "Bi", "Bi", "Bi", "Bi", "Bi", "O", "O", "O", "O", "O", "O", "O", "O", "O", "O", "O", "O", "O", "O", "O", "O", "O", "O", "O", "O", "O", "O", "O", "O", "O", "O", "O", "O", "O", "O", "O", "O", "O", "O", "O", "O", "O", "O", "O", "Ga", "Ga", "Ga", "Ga", "Ga", "Ga", "Ga", "Ga", "Ga", "Ga", "Ga", "Ga", "Ga", "La", "La", "La", "La", "La", "La", "La", "La", "La", "La", "La", "La", "La"], "cell": [[5.35, 0.0, 0.0], [0.0, 5.35, 0.0], [0.0, -0.237802, 46.766352]], "positions": [[1.175559, 1.259816, 46.51406], [1.175559, 1.497619, 7.298519], [1.175559, 1.497619, 14.84933], [3.850559, 1.177381, 7.803102], [3.850559, 1.177381, 15.353913], [1.499441, 3.934817, 46.51406], [1.499441, 4.172619, 7.298519], [1.499441, 4.172619, 14.84933], [4.174441, 3.852381, 7.803102], [4.174441, 3.852381, 15.353913], [0.338958, 0.077203, 1.887703], [0.338958, 0.077203, 9.438514], [0.338958, 0.077203, 16.989325], [2.336042, 2.752203, 1.887703], [2.336042, 2.752203, 9.438514], [2.336042, 2.752203, 16.989325], [1.175559, 1.497619, 4.027697], [1.175559, 1.497619, 11.578508], [1.175559, 1.497619, 19.129319], [3.850559, 1.177381, 3.523114], [3.850559, 1.177381, 11.073925], [3.850559, 1.177381, 18.624736], [1.499441, 4.172619, 4.027697], [1.499441, 4.172619, 11.578508], [1.499441, 4.172619, 19.129319], [4.174441, 3.852381, 3.523114], [4.174441, 3.852381, 11.073925], [4.174441, 3.852381, 18.624736], [5.011042, 5.272797, 5.663108], [5.011042, 5.272797, 13.213919], [3.013958, 2.597797, 5.663108], [3.013958, 2.597797, 13.213919], [3.013958, 2.597797, 20.76473], [-0.0, -0.0, 0.0], [-0.0, -0.0, 7.550811], [-0.0, -0.0, 15.101622], [2.675, 2.675, 7.550811], [2.675, 2.675, 15.101622], [-0.0, -0.0, 3.775405], [-0.0, -0.0, 11.326216], [-0.0, -0.0, 18.877027], [2.675, 2.675, 3.775405], [2.675, 2.675, 11.326216], [2.675, 2.675, 18.877027], [2.707446, 5.155784, 1.887703], [2.707446, 5.155784, 9.438514], [2.707446, 5.155784, 16.989325], [5.317554, 2.480784, 1.887703], [5.317554, 2.480784, 9.438514], [5.317554, 2.480784, 16.989325], [2.642554, 0.194216, 5.663108], [2.642554, 0.194216, 13.213919], [0.032446, 2.869216, 5.663108], [0.032446, 2.869216, 13.213919], [0.032446, 2.869216, 20.76473], [1.074993, 1.58275, 22.654295], [1.074993, 1.50958, 30.654794], [1.074993, 1.43641, 38.655293], [3.749993, 1.055664, 22.875415], [3.749993, 0.982494, 30.875914], [3.749993, 0.909324, 38.876413], [3.749993, 1.073957, 0.11056], [1.600007, 4.25775, 22.654295], [1.600007, 4.18458, 30.654794], [1.600007, 4.11141, 38.655293], [4.275007, 3.730664, 22.875415], [4.275007, 3.657494, 30.875914], [4.275007, 3.584324, 38.876413], [4.275007, 3.748957, 0.11056], [0.15751, -0.036585, 24.76498], [0.15751, -0.109755, 32.765479], [0.15751, -0.182925, 40.765978], [2.51749, 2.638415, 24.76498], [2.51749, 2.565245, 32.765479], [2.51749, 2.492075, 40.765978], [1.600007, 1.019079, 26.875664], [1.600007, 0.945909, 34.876163], [1.600007, 0.872739, 42.876662], [4.275007, 1.546165, 26.654545], [4.275007, 1.472995, 34.655044], [4.275007, 1.399825, 42.655543], [1.074993, 3.694079, 26.875664], [1.074993, 3.620909, 34.876163], [1.074993, 3.547739, 42.876662], [3.749993, 4.221165, 26.654545], [3.749993, 4.147995, 34.655044], [3.749993, 4.074825, 42.655543], [5.19249, 0.0, 20.76473], [5.19249, -0.07317, 28.765229], [5.19249, -0.14634, 36.765728], [5.19249, -0.21951, 44.766227], [2.83251, 2.60183, 28.765229], [2.83251, 2.52866, 36.765728], [2.83251, 2.45549, 44.766227], [-0.0, -0.018293, 22.764855], [-0.0, -0.091463, 30.765354], [-0.0, -0.164633, 38.765853], [2.675, 2.656707, 22.764855], [2.675, 2.583537, 30.765354], [2.675, 2.510367, 38.765853], [2.675, 2.675, 0.0], [-0.0, -0.054878, 26.765104], [-0.0, -0.128048, 34.765603], [-0.0, -0.201218, 42.766102], [2.675, 2.620122, 26.765104], [2.675, 2.546952, 34.765603], [2.675, 2.473782, 42.766102], [2.669589, -0.036585, 24.76498], [2.669589, -0.109755, 32.765479], [2.669589, -0.182925, 40.765978], [0.005411, 2.638415, 24.76498], [0.005411, 2.565245, 32.765479], [0.005411, 2.492075, 40.765978], [2.680411, 0.0, 20.76473], [2.680411, -0.07317, 28.765229], [2.680411, -0.14634, 36.765728], [2.680411, -0.21951, 44.766227], [5.344589, 2.60183, 28.765229], [5.344589, 2.52866, 36.765728], [5.344589, 2.45549, 44.766227]]}, "structure_after_relaxing_A": {"symbols": ["O", "O", "O", "O", "O", "O", "O", "O", "O", "O", "O", "O", "O", "O", "O", "O", "O", "O", "O", "O", "O", "O", "O", "O", "O", "O", "O", "O", "O", "O", "O", "O", "O", "Al", "Al", "Al", "Al", "Al", "Al", "Al", "Al", "Al", "Al", "Al", "Bi", "Bi", "Bi", "Bi", "Bi", "Bi", "Bi", "Bi", "Bi", "Bi", "Bi", "O", "O", "O", "O", "O", "O", "O", "O", "O", "O", "O", "O", "O", "O", "O", "O", "O", "O", "O", "O", "O", "O", "O", "O", "O", "O", "O", "O", "O", "O", "O", "O", "O", "O", "O", "O", "O", "O", "O", "Ga", "Ga", "Ga", "Ga", "Ga", "Ga", "Ga", "Ga", "Ga", "Ga", "Ga", "Ga", "Ga", "La", "La", "La", "La", "La", "La", "La", "La", "La", "La", "La", "La", "La"], "cell": [[5.35, 0.0, 0.0], [0.0, 5.35, 0.0], [0.0, -0.237802, 46.766352]], "positions": [[1.112059, 1.263155, 46.519681], [1.175559, 1.497619, 7.298519], [1.169784, 1.503524, 14.848195], [3.850559, 1.177381, 7.803102], [3.84915, 1.178586, 15.34561], [1.514154, 3.986575, 46.513963], [1.499441, 4.172619, 7.298519], [1.501157, 4.178065, 14.853402], [4.174441, 3.852381, 7.803102], [4.171494, 3.854991, 15.351783], [0.335396, 0.076108, 1.88299], [0.338958, 0.077203, 9.438514], [0.326478, 0.089234, 16.97702], [2.327424, 2.756254, 1.920129], [2.336042, 2.752203, 9.438514], [2.345492, 2.745267, 16.975631], [1.157093, 1.508997, 4.017586], [1.175559, 1.497619, 11.578508], [1.184737, 1.482956, 19.118186], [3.832626, 1.156356, 3.527531], [3.850559, 1.177381, 11.073925], [3.863542, 1.188998, 18.648297], [1.515872, 4.187424, 4.021276], [1.499441, 4.172619, 11.578508], [1.489037, 4.161094, 19.067708], [4.190485, 3.834178, 3.52902], [4.174441, 3.852381, 11.073925], [4.149797, 3.870453, 18.651299], [5.011497, 5.272212, 5.663285], [5.011042, 5.272797, 13.213919], [3.011891, 2.59955, 5.664552], [3.013958, 2.597797, 13.213919], [3.003384, 2.663861, 20.755072], [0.020685, -0.026856, -0.038169], [0.0, 0.0, 7.550811], [-0.004732, 0.0019, 15.095487], [2.675, 2.675, 7.550811], [2.678032, 2.673078, 15.096352], [-0.009868, -0.005181, 3.777669], [0.0, 0.0, 11.326216], [0.014203, -0.003855, 18.855512], [2.686388, 2.671072, 3.791683], [2.675, 2.675, 11.326216], [2.648641, 2.662889, 18.854632], [2.685549, 5.130584, 1.873987], [2.707446, 5.155784, 9.438514], [2.70141, 5.140516, 16.98441], [5.341861, 2.448735, 1.865344], [5.317554, 2.480784, 9.438514], [5.317606, 2.467914, 16.999881], [2.644416, 0.184569, 5.662511], [2.642554, 0.194216, 13.213919], [0.031678, 2.863137, 5.660561], [0.032446, 2.869216, 13.213919], [-0.062442, 2.868075, 20.791966], [1.089888, 1.582956, 22.547111], [1.074993, 1.50958, 30.654794], [1.076592, 1.435914, 38.645365], [3.761054, 1.086086, 22.963846], [3.749993, 0.982494, 30.875914], [3.755291, 0.914834, 38.884196], [3.846497, 1.102422, 0.151479], [1.592628, 4.266125, 22.646711], [1.600007, 4.18458, 30.654794], [1.599293, 4.110358, 38.645155], [4.267009, 3.753504, 22.928969], [4.275007, 3.657494, 30.875914], [4.269855, 3.589555, 38.88412], [4.239831, 3.828388, 0.146708], [0.19962, -0.005643, 24.766376], [0.15751, -0.109755, 32.765479], [0.183664, -0.186639, 40.764646], [2.464189, 2.637497, 24.766475], [2.51749, 2.565245, 32.765479], [2.49359, 2.488489, 40.764565], [1.592383, 1.027819, 26.91094], [1.600007, 0.945909, 34.876163], [1.575726, 0.892402, 42.904393], [4.261434, 1.536774, 26.643843], [4.275007, 1.472995, 34.655044], [4.260429, 1.379715, 42.618661], [1.082054, 3.70431, 26.893452], [1.074993, 3.620909, 34.876163], [1.099079, 3.569135, 42.902737], [3.766668, 4.206262, 26.635361], [3.749993, 4.147995, 34.655044], [3.767887, 4.057284, 42.619553], [5.088967, -0.11357, 20.759827], [5.179244, -0.074459, 28.767296], [5.19249, -0.14634, 36.765728], [5.128315, -0.240549, 44.79668], [2.844156, 2.609805, 28.767546], [2.83251, 2.52866, 36.765728], [2.899669, 2.438739, 44.75707], [-0.011387, 0.014573, 22.764123], [0.0, -0.091463, 30.765354], [0.003039, -0.163848, 38.767295], [2.67299, 2.675992, 22.764091], [2.675, 2.583537, 30.765354], [2.672792, 2.511123, 38.764433], [2.66558, 2.645344, -0.036273], [0.00369, -0.052117, 26.76836], [0.0, -0.128048, 34.765603], [-0.004787, -0.20318, 42.775359], [2.669413, 2.620161, 26.76886], [2.675, 2.546952, 34.765603], [2.680756, 2.471476, 42.76045], [2.669754, -0.037347, 24.785259], [2.669589, -0.109755, 32.765479], [2.669854, -0.180077, 40.763135], [0.00099, 2.636171, 24.767259], [0.005411, 2.565245, 32.765479], [0.005239, 2.495027, 40.762916], [2.622285, 0.110722, 20.795244], [2.683061, -0.076901, 28.77216], [2.680411, -0.14634, 36.765728], [2.679385, -0.220958, 44.752892], [5.343979, 2.599969, 28.765704], [5.344589, 2.52866, 36.765728], [5.352484, 2.457391, 44.752998]]}}, "run_times": ["r²SCAN relaxation of a strained layer in the DFT code, 4 runs (20 atoms): 37 to 121 s each on 16 vCPUs (AMD EPYC, Intel Xeon).", "r²SCAN bands and permittivity of a strained layer in the DFT code, 2 runs (20 atoms): 50 to 58 s each on 16 vCPUs (AMD EPYC, Intel Xeon).", "r²SCAN, HSE06, dielectric-dependent hybrid and spin–orbit levels of a strained layer in the DFT code, 2 runs (20 atoms): 90 to 110 s each on 16 vCPUs (AMD EPYC, Intel Xeon).", "r²SCAN relaxation of the superlattice (120 atoms): 131 s on 16 vCPUs (AMD EPYC)."]}